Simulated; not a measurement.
{"formula": "Ba2SrPd4Bi3", "space_group": "P-4m2", "property": "orbital make-up of the electronic states", "method": {"name": "r²SCAN+rVV10, with Löwdin's projections of the states", "program": "our DFT code", "known_error": "In our tests on 61 crystals, our DFT code and VASP agreed within 0.05 eV on a centre and 1 point on a share nine times in ten, but another choice of orbitals often changes a share by 10 to 60% of itself, and typically moves a centre by 0.1 eV, or by 0.3 for an early metal's d and 0.7 for a metal's p."}, "notes": ["Our DFT code projects the states on free atoms' orbitals, made orthogonal by Löwdin's method, and our own script averages over energy, so counts and shares are approximate.", "A shell's centre is the mean energy of the middle 80% of its filled states, over all its element's atoms, and its marks are the means around their 10% and 90% points. Its count includes its share of the bonds, so a formally empty shell has one too.", "Energies are from the Fermi level, and states are counted down to −12 eV, or −17 for Ba 5p, Bi 6s and Bi 6p. A shell may have gaps between its marks, so its centre is a mean and needn't be a level. Weight in a distant band can pull a mark far out, and the centre too.", "Densities of states are of both spins, and are converged to about 5%, except beside narrow peaks and in dips. Those at the Fermi level are averaged over about 0.1 eV, so beside a steep edge they take in its tail.", "The rest of the states lies in shells that aren't named, such as most elements' outer s, or in no orbital, as between the atoms. Most metals' empty p shells aren't projected on, so their neighbours' counts and shares take in part of that weight.", "The empty d shells of Ba and Sr are projected on for the shares, and not for the counts.", "The d shells of Ba and Sr are wide enough to take in part of the neighbours' states, so their weight at the Fermi level can be too high.", "These states are calculated without spin–orbit coupling, which would split Ba 5p and Bi 6p."], "values": {"filled_shells": {"Ba 5p": {"electrons_per_atom": 6.0, "centre_eV": -13.85, "lower_mark_eV": -14.0, "upper_mark_eV": -13.4}, "Pd 4d": {"electrons_per_atom": 9.5, "centre_eV": -2.84, "lower_mark_eV": -3.9, "upper_mark_eV": -1.6}, "Bi 6s": {"electrons_per_atom": 1.8, "centre_eV": -11.09, "lower_mark_eV": -11.5, "upper_mark_eV": -7.2}, "Bi 6p": {"electrons_per_atom": 3.9, "centre_eV": -2.7, "lower_mark_eV": -4.5, "upper_mark_eV": -0.5}}, "states_at_the_fermi_level_per_eV_per_atom": 0.46, "mean_states_per_eV_per_atom_in_ranges_from_the_fermi_level": {"−1.5 to 0 eV": 0.58, "−0.3 to 0 eV": 0.46, "0 to 0.3 eV": 0.39, "0 to 1.5 eV": 0.37}, "shares_at_the_fermi_level_percent": {"Bi 6p": 37, "Pd 4d": 26, "Ba 5d": 19, "Sr 4d": 5, "Bi 6s": 3, "the rest": 11}, "states_at_the_fermi_level_per_eV_per_atom_of_its_element": {"Ba 5d": 0.44, "Sr 4d": 0.22, "Pd 4d": 0.29, "Bi 6s": 0.04, "Bi 6p": 0.56}}, "structure": {"cell": {"a": 4.864, "c": 11.368}, "sites": [["Ba", "2g", 0, 0.5, 0.2748], ["Sr", "1a", 0, 0, 0], ["Pd", "1c", 0.5, 0.5, 0.5], ["Pd", "1d", 0, 0, 0.5], ["Pd", "2g", 0, 0.5, 0.8574], ["Bi", "1b", 0.5, 0.5, 0], ["Bi", "2g", 0, 0.5, 0.6188]], "relaxed_in": "r²SCAN+rVV10", "starting_structure": "a calculated one from the Alexandria database"}, "ground_state": {"method": "r²SCAN+rVV10", "program": "our DFT code", "energy_above_hull_meV_per_atom": 40, "magnetic_order": "none"}, "notes_on_the_results": {"notes": ["Within 1.5 eV of the Fermi level the density of states, per eV and atom and averaged over about 0.1 eV, is highest (0.74) at −0.80 eV. Within 1.5 eV of the Fermi level it is lowest (0.22) at +0.95 eV."]}, "run_times": {"this_property": ["Our DFT code, r²SCAN+rVV10 single point with density of states, 2 runs (10 atoms, 147 k-points, 1,176-point k-mesh for the density of states): 38 to 62 s each on 16 vCPUs (AMD EPYC).", "Of these, the runs added for the analysis of the shells (methods run: r²SCAN+rVV10) used 17 vCPU-minutes.", "Of these, the runs added for the analysis of the Fermi level (methods run: r²SCAN+rVV10) used 10 vCPU-minutes.", "A calculation may also rest on runs that weren't added for it."]}}